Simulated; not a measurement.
{"formula": "LiTlZrCl6", "space_group": "P-31c", "property": "band gap", "method": {"name": "HSE06, without phonons or spin–orbit coupling, but for the values that name the coupling", "program": "dft", "known_error": "In our tests on 150 semiconductors to which it gave 1 to 4 eV, HSE06 missed the measured gap by 0.3 eV on average, and was up to about 1 eV too narrow in ionic ones."}, "notes": ["The change that spin–orbit coupling makes to the gap is from HSE06 made self-consistent with it.", "In our tests on five halides of Tl or Pb, HSE06's gap with the coupling was 0.4 to 1.0 eV narrower than the measured one."], "structure": {"cell": {"a": 6.547, "c": 13.529}, "sites": [["Li", "2c", "1/3", "2/3", 0.25], ["Tl", "2b", 0, 0, 0], ["Zr", "2d", "2/3", "1/3", 0.25], ["Cl", "12i", 0.0078, 0.3799, 0.6437]], "relaxed_in": "r²SCAN+rVV10", "starting_structure": "a calculated one from the Alexandria database"}, "values": {"band_gap_eV": 3.76, "gap_type": "indirect", "valence_top_at": "Γ", "conduction_bottom_at": "M", "least_direct_gap_eV": 3.96, "least_direct_gap_at": "Γ", "band_gap_with_spin_orbit_eV": 3.71, "least_direct_gap_with_spin_orbit_eV": 3.88}, "ground_state": {"method": "r²SCAN+rVV10", "program": "dft", "energy_above_hull_meV_per_atom": 31, "band_gap_eV": 3.08, "band_gap_with_spin_orbit_eV": 3.03, "magnetic_order": "none"}, "run_times": {"this_property": ["HSE06 single point with band energies (18 atoms, 12 k-points, bands at 5 k-points): 29 s on 16 vCPUs (Intel Xeon).", "HSE06 single point (18 atoms, 12 k-points): 22 s on 16 vCPUs (Intel Xeon).", "HSE06+SOC single point (18 atoms, 12 k-points): 2.0 min on 16 vCPUs (Intel Xeon).", "Together these used 46 vCPU-minutes."]}}